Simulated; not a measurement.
{"formula": "Ni9SiSb2", "space_group": "P4/mmm", "property": "electric field gradients and quadrupole couplings", "method": {"name": "r²SCAN", "program": "our DFT code", "known_error": "In our tests on 74 crystals, 83 quadrupole couplings of various elements lay typically 10% from the measured ones, and within 25% four times in five, though small ones can be far off."}, "notes": ["The gradients are for atoms at rest. Vzz is the tensor's principal value of largest size. A coupling is the size of eQVzz/h, for the isotope's tabulated quadrupole moment Q (Stone, IAEA, INDC(NDS)-0833, 2021). A site's number counts its element's sites in the structure's order.", "Spin–orbit coupling is left out, which can move the gradients at and beside Sb. In our tests it moved some heavy elements' by next to nothing, and Bi's in Bi₂Se₃ by over half.", "The gradient at Ni1, Ni2, Ni3 and Ni4 is less sure than the known error says. In our repeats of gradients over 0.3 × 10²¹ V/m² that passed our other checks, our DFT code's and VASP's sizes differed by over a quarter at 17 of 48 sites of Ni and 12 of 44 of Ir, against 4% of all others."], "caution": "Some of these results are doubtful; see the notes after them.", "values": {"sites": {"Ni1": {"Vzz_1e21_V_per_m2": -5.63, "asymmetry": 0.0, "isotope": "61Ni", "quadrupole_coupling_size_MHz": 22.1, "highest_NQR_line_MHz": 11.0}, "Ni2": {"Vzz_1e21_V_per_m2": -5.59, "asymmetry": 0.15, "isotope": "61Ni", "quadrupole_coupling_size_MHz": 21.9, "highest_NQR_line_MHz": 11.0}, "Ni3": {"Vzz_1e21_V_per_m2": -5.6, "asymmetry": 0.0, "isotope": "61Ni", "quadrupole_coupling_size_MHz": 21.9, "highest_NQR_line_MHz": 11.0}, "Ni4": {"Vzz_1e21_V_per_m2": -5.39, "asymmetry": 0.07, "isotope": "61Ni", "quadrupole_coupling_size_MHz": 21.1, "highest_NQR_line_MHz": 10.6}, "Si": {"Vzz_1e21_V_per_m2": -0.64, "asymmetry": 0.0}, "Sb": {"Vzz_1e21_V_per_m2": 2.71, "asymmetry": 0.0, "Vzz_axis": "along c", "isotope": "121Sb", "quadrupole_coupling_size_MHz": 35.6, "highest_NQR_line_MHz": 10.7}}}, "structure": {"cell": {"a": 3.632, "c": 10.782}, "sites": [["Ni", "1a", 0, 0, 0], ["Ni", "2e", 0, 0.5, 0.5], ["Ni", "2g", 0, 0, 0.3266], ["Ni", "4i", 0, 0.5, 0.1508], ["Si", "1c", 0.5, 0.5, 0], ["Sb", "2h", 0.5, 0.5, 0.3258]], "relaxed_in": "r²SCAN", "starting_structure": "a calculated one from the Alexandria database"}, "ground_state": {"method": "r²SCAN", "program": "our DFT code", "energy_above_hull_meV_per_atom": 40, "magnetic_order": "none"}, "notes_on_the_results": {"notes": ["By Löwdin's projections, Sb's p orbital along the axis of Vzz holds 1.18 electrons, and the two across it 1.20 each on average. These counts move charge from anions to cations, so they compare only between sites with like neighbours, and to about 0.03 electron. In our tests an imbalance of under 0.2 electron followed the gradient poorly.", "At Ni1, Ni2, Ni3, Ni4 and Si, a coarser mesh of k-points may change the gradient by up to a quarter, or by 0.04 × 10²¹ V/m² where it is small."]}, "run_times": {"this_property": ["Our DFT code, r²SCAN single point with electric field gradients (12 atoms, 1,296 k-points): 23 s on 16 vCPUs (AMD EPYC).", "Our DFT code, r²SCAN single point with electric field gradients (12 atoms, 588 k-points): 35 s on 4 vCPUs (AMD EPYC).", "Our DFT code, r²SCAN single point (12 atoms, 588 k-points): 49 s on 4 vCPUs (AMD EPYC).", "Together these used 12 vCPU-minutes."]}}